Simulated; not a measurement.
{"formula": "Sc2O3", "space_group": "Ia-3", "property": "barrier to an ion's migration", "of": {"ion": "Sc", "charge": 3, "mechanism": "vacancy", "path": "the easiest"}, "method": {"name": "HSE06 in a supercell, on paths from nudged elastic bands in the learned potential PET-MAD", "program": "Our DFT code, with UPET 0.3.1 and ASE 3.30 for the paths", "known_error": "In our tests on 21 barriers of charged defects in insulators, nearly all of them vacancies, HSE06 missed the measured one by 0.16 eV on average and was too low in 17, where r²SCAN missed by 0.13 eV; none of those had a charge of over 2, for which supercells err more."}, "notes": ["The barrier is the least energy, above the lowest form of one isolated vacancy, at which the hops that were found join into an endless path. The energy to make the vacancy, its binding to other defects, and zero-point motion are left out.", "The potential's own values and the size corrections come from structures that the learned potential PET-MAD relaxed and DFT didn't. The potential was trained on r²SCAN, and has no notion of charge.", "Each energy has its own size correction, for the strain between the defect and its periodic copies, which the potential finds in a cell of 320 atoms. By a sum over point charges, the charge's interaction with its copies makes the barrier too high by about 1.4 eV divided by the static permittivity, which wasn't calculated.", "HSE06 samples the supercell's whole zone with one special k-point.", "An element's sites are numbered in the order in which the structure lists them.", "The search follows a limited number of forms and hops, and can miss a lower path.", "Fixed settings of the search for hops, unless a run says otherwise: BFGS relaxes the defect's forms to 0.015 eV/Å or for 150 steps, whichever comes first. A band starts with 5 to 9 images between its ends, and has springs of 1 eV/Å² and the improved tangent. FIRE moves it to 0.3 eV/Å or for 25 steps, and then, with its top image climbing and looser limits for the others, to 0.04 eV/Å or for 80 steps. A band that passes a resting place is split there. A top image that hasn't settled is then moved on its own, by BFGS. A hop is given up if its ends relax to other places, if over 0.12 eV/Å is left on its top image, or if an atom jumps over 2.2 Å between images. In a larger cell BFGS relaxes each form and saddle to 0.01 eV/Å or for 110 steps, with a saddle kept from moving along its band. Any band still running 120 minutes into the search is stopped, and so is any relaxation at 180 minutes.", "Fixed settings of DFT's correction of a hop: it takes up to 10 quasi-Newton steps, which start from the potential's force constants and move no atom over 0.2 Å. They end once the next is predicted to change the energy by under 0.02 eV, or 0.06 after the last that is allowed, and that change is added. A saddle whose first forces reach 0.15 eV/Å (rms) is also tested by a step off it, if any step is left. HSE06 takes its own such steps after the semilocal functional's, from that one's geometry and force constants wherever it has settled the cell.", "The remaining notes are on the crystal's structure and ground state.", "The gap in r²SCAN is typically 20 to 30% too narrow, by our tests."], "caution": "The crystal's structure or ground state is in some doubt; see the notes after the results.", "structure": {"cell": {"a": 9.836}, "sites": [["Sc", "8a", 0, 0, 0], ["Sc", "24d", 0.2859, 0, 0.25], ["O", "48e", 0.0955, 0.1415, 0.6312]], "relaxed_in": "r²SCAN", "starting_structure": "a measured one from the Crystallography Open Database"}, "values": {"barrier_eV": 2.34, "path_crosses_the_crystal": "in all three directions", "hops_calculated_in_DFT": [{"between": "Sc1 and Sc2", "length_Å": 3.74, "saddle_above_the_lowest_form_eV": 2.34}, {"between": "Sc2 and Sc2", "length_Å": 3.75, "saddle_above_the_lowest_form_eV": 2.58}], "neighbours_of_the_moving_ion": {"at_the_limiting_saddle": "3 O at 1.85 to 2.02 Å", "nearest_other_atom_there": "O at 2.63 Å", "nearest_O_there_had_they_not_moved": "1.63 to 2.04 Å", "nearest_O_when_it_is_on_its_lattice_site": "6 at 2.08 to 2.16 Å"}, "size_correction_in_the_barrier_eV": -0.03, "by_the_learned_potential_alone": {"barrier_eV": 2.16, "energies_along_the_limiting_hop_without_size_correction_eV": [0.0, 0.52, 1.62, 2.19, 1.84, 1.97, 2.13, 0.98, 0.19], "limiting_hop_bows_by_Å": 0.7}}, "ground_state": {"method": "r²SCAN", "program": "our DFT code", "energy_above_hull_meV_per_atom": 0, "magnetic_order": "none"}, "notes_on_the_results": {"notes": ["The supercell has 80 atoms and repeats every 9.8 Å, with the crystal's lattice held. The vacancy is made by removing Sc³⁺, against a uniform background charge, so no polaron goes with it. A real vacancy may take a lower charge than that. The lattice is r²SCAN's, and HSE06's own could give another barrier. The potential has no notion of charge, so its own energies may be those of another charge.", "As the potential relaxes it, without DFT, the vacancy is lowest at Sc1. It is 0.25 eV higher at Sc2.", "In the potential, and before any correction for the cell's size, the limiting hop has a resting place on the way, 0.35 eV below the saddle.", "For comparison, r²SCAN by our DFT code puts the limiting saddle 2.30 eV above the same form of the vacancy, with the same correction for the cell's size, where HSE06 has 2.34. The semilocal functional's forces were already small for the vacancy, which it left as the potential had relaxed it.", "On the vacancy as the potential had relaxed it, HSE06 found forces of 0.11 eV/Å (rms), and took 1 step, which moved atoms by up to 0.04 Å. On the saddle as r²SCAN had relaxed it, HSE06 found forces of 0.07 eV/Å (rms), so small that the gain from relaxing was only estimated.", "In the supercell the potential has 2.19 eV for the saddle that limits its own easiest path, and on the same structures, with no atom moved, a second potential, PET-OMat, has 2.13 eV.", "The remaining notes are on the crystal's structure and ground state.", "Only estimates put some other structures of this formula higher, so one may still be lower. They rest partly on a stored DFT result in ABINIT's r²SCAN, shifted by a fit to the scale of our DFT code's r²SCAN, and partly on a structure that a learned potential relaxed, and DFT didn't."]}, "run_times": {"this_property": ["Our DFT code, HSE06 single point, 5 runs: from 13 s (40 atoms, 2×2×2 k-mesh) to 45 s (79 atoms, 1 k-point, charged cell) on 16 vCPUs (AMD EPYC), summing to 3.1 min.", "Our DFT code, r²SCAN single point, 6 runs: from 6 s (40 atoms, 2×2×2 k-mesh) to 17 s (79 atoms, 1 k-point, charged cell) on 4 vCPUs (AMD EPYC), summing to 80 s.", "The learned potential PET-MAD, relaxations and nudged elastic bands for a vacancy's hops (79 atoms, at least 4 paths, minima and saddles relaxed again with 319 atoms): 6.0 min on 16 vCPUs (AMD EPYC).", "The learned potential PET-MAD, finite-difference Hessian to precondition DFT's steps, 3 runs (79 atoms): 62 to 69 s each on 4 vCPUs (AMD EPYC), summing to 3.2 min.", "Together these used 2.7 vCPU-hours."]}}